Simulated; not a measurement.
{"formula": "WO3", "space_group": "P-42_1m", "property": "point defect", "of": {"defect": "interstitial Cu"}, "method": {"name": "r²SCAN supercell at one k-point, searched from several starting structures in PBEsol, relaxed in VASP, given its energies by single points in our DFT code, corrected for its size, and set against HSE06's band edges", "program": "VASP 6.6.1 for the supercells' structures, with our DFT code for their energies, our DFT code for the band edges and the permittivity, and pydefect 0.10.1 for the correction", "known_error": "This sort of defect wasn't checked systematically, but donors' levels deeper than 0.1 eV were 0.4 eV from measured ones on average, and anion vacancies' 0.6 eV; formation energies were 0.5 eV off for Schottky and Frenkel pairs, nearly all in halides, and a like calculation of neutral oxygen vacancies was 0.8 eV off. All those tests but the oxygen vacancies' had VASP's energies for the supercells, and not our DFT code's. The cells weren't relaxed again in our DFT code, which would usually change the energies only slightly."}, "notes": ["Charges from +3 to −1 were calculated, in a supercell of 64 atoms whose images lie 10.7 Å apart. There, at one mean-value k-point, away from Γ, VASP relaxed 14 defect structures with PBEsol, and then, with r²SCAN, the best at each charge that the defect held. A relaxation stops, often at its first step in the second functional, once it is predicted to gain under 4 meV more in the first or 8 meV in the second, and that gain is counted. One that runs out of steps may have up to 50 meV left. The size correction (after Kumagai and Oba) uses a static permittivity of 11 to 32 by axis.", "The remaining notes are on the crystal's structure and ground state.", "The gap in r²SCAN is typically 20 to 30% too narrow, by our tests."], "caution": "Some of these results are doubtful; see the notes after them.", "values": {"host_band_gap_eV": 2.48, "stable_charges": null, "transition_levels": [{"charges": "+3/+2", "above_valence_band_eV": null, "below_conduction_band_eV": null}, {"charges": "+2/+1", "above_valence_band_eV": 2.06, "below_conduction_band_eV": 0.42}, {"charges": "+1/0", "above_valence_band_eV": 2.47, "below_conduction_band_eV": 0.01, "kind": "shallow donor"}], "formation_energy_with_fermi_level_at_valence_band_top_eV": {"+3": null, "+2": -3.51, "+1": -1.45, "0": 1.01}, "formation_energy_with_fermi_level_in_mid_gap_eV": -1.03, "growth_for_these_energies": {"favours_the_defect": "most", "chemical_potentials_from_elements_at_0_K_eV": {"Cu": 0.0}, "in_equilibrium_with": ["elemental Cu"]}, "unpaired_electrons": {"+3": 0, "+2": 1, "+1": 0}}, "structure": {"cell": {"a": 7.563, "c": 3.901}, "sites": [["W", "4e", 0.2309, 0.7309, 0.0599], ["O", "4e", 0.2437, 0.7437, 0.5093], ["O", "8f", 0.0057, 0.2509, 0.005]], "relaxed_in": "r²SCAN", "starting_structure": "a calculated one from the Materials Project"}, "ground_state": {"method": "r²SCAN", "program": "our DFT code", "energy_above_hull_meV_per_atom": 0, "magnetic_order": "none"}, "notes_on_the_results": {"notes": ["The perfect crystal gains by a distortion that a defect or a carrier set off in another calculation, so it is probably unstable at 0 K, and these numbers are for the undistorted form.", "Aligned by the mean electrostatic potential, HSE06's valence-band top lies 0.67 eV below r²SCAN's, and its conduction-band bottom 0.28 eV above r²SCAN's, whose gap is 1.52 eV with the supercell's settings. These values leave out spin–orbit coupling, which narrows the ground state's gap by 0.07 eV. Unless it is said below, a deep level stays put while those edges move, so its depth changes by that edge's shift.", "The formation energies and levels are from single points in our DFT code with r²SCAN, at the same k-point, on the structures that VASP relaxed: the perfect cell's and the defect's at charges of +3, +2 and +1. The elements' energies are our DFT code's too, as the chemical potentials are. The structures, the spins, the orbitals that decide which states count, the band masses and the relaxation that follows a capture are VASP's. So are r²SCAN's own gap and band edges above.", "The level (+1/0) is shallow: no deeper state of its electron was found by a search that began in PBEsol, and a hydrogen-like model with a calculated band mass of 0.38 free-electron masses binds it by roughly 0.011 eV.", "At a charge of +1, it has 5 O at 2.02 to 2.47 Å. At a charge of +2, with one unpaired electron and 62% of the atoms' spin on one Cu, it has 5 O at 2.00 to 2.35 Å. At a charge of +3, it has 4 O at 1.90 Å.", "The following capture's numbers are only for information, and aren't settled, since the energy of one of its two charges isn't. At a charge of +3 the defect can capture an electron from the conduction-band bottom, which frees 1.68 eV. The atoms then move, by 2.3 amu^½ Å in mass-weighted distance, and give 0.67 eV to phonons, so the emission peaks at 1.00 eV. Of that relaxation, 0.15 eV is the correction for the cell's size, mostly for the ions' polarisation beyond it. The motion and its forces are only those within the cell. By the forces that set off that motion, the phonons' mean energy is 70 meV, and so the Huang–Rhys factor is 9.6. That makes the band 0.51 eV wide at half its height in the cold, and 0.55 eV at 300 K. The two states' parabolas cross 0.37 eV up, which is the classical barrier to capture without light. Any error in HSE06's gap passes into these energies. Stiff modes rule the phonons' mean energy, so the Huang–Rhys factor is a lower bound. In our tests in GaN, this method's emission peaks were 0.15 to 0.9 eV too low.", "Where Cu has a partly filled d or f shell, its levels are less sure, since r²SCAN misplaces such a shell. No search was made for a distortion that traps its electron on the host's atoms, and one so light is taken to stay free.", "This method gives each carrier all of its band edge's move from r²SCAN to HSE06, or none of it, though a carrier may really take a part. Carriers that several atoms near the defect share are given none, which may leave the calculated state too low at a charge of +3. So the energy at a charge of +3 turns on that, and isn't settled. That leaves the list of stable charges and the level (+3/+2) unsettled.", "These numbers aren't settled, and are only for information. The charges that came out stable are +3, +2, +1 and 0. With the Fermi level at the valence-band top, the formation energy came out at −4.31 eV at a charge of +3. Counted from the valence-band top, the runs put the level (+3/+2) at 0.80 eV.", "With the Fermi level less than 1.75 eV above the valence-band top its energy is below zero, so it would form until it had pushed the Fermi level back.", "No charge more positive than +3 was calculated, though it may reach one, so a level may be missing, and the formation energy too high. Each charge's spin was chosen in PBEsol, at a k-point that splits degenerate levels, so a higher one may be the true one. Only its likeliest places were calculated, so a lower one may have been missed. Only the nearest neighbours are listed, so longer bonds may be left out. In such a compound of W, HSE06's gap may be too wide as well as too narrow, and the levels' depths err with it. The edges' error also passes into the formation energies of charged states, and of those with a shallow or localised carrier.", "Another form of this crystal is 4 meV per atom lower, so this one may be unstable to a distortion that this supercell can't hold."]}, "run_times": {"this_property": ["Our DFT code, r²SCAN single point, 5 runs: from 10 s (16 atoms, 54 k-points) to 1.9 min (65 atoms, 1 k-point, spin-polarised, charged cell) on 4 vCPUs, summing to 4.7 min.", "Our DFT code, HSE06 single point with band energies (16 atoms, 54 k-points, bands at 1 k-point): 31 s on 16 vCPUs (AMD EPYC).", "Our DFT code, r²SCAN single point with band energies (16 atoms, 108 k-points, bands at 4 k-points): 14 s on 4 vCPUs (AMD EPYC).", "Our DFT code, r²SCAN DFPT Γ-point phonons, permittivity and Born charges with their ground state (16 atoms, 72 k-points, further k-points of its own for the field's response): 56 s on 16 vCPUs (AMD EPYC).", "pydefect, finite-size charge corrections, 17 runs: 1 to 3 s each on 4 vCPUs (AMD EPYC), summing to 33 s.", "Its runs, timed or not, include those on the perfect crystal, and any on an element, but not those behind its hull of competing phases."]}}